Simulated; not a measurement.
{"formula": "KAgCl2", "space_group": "Cmcm", "property": "electric field gradients and quadrupole couplings", "method": {"name": "r²SCAN+rVV10", "program": "dft", "known_error": "In our tests on 74 crystals, 83 quadrupole couplings of various elements lay typically 10% from the measured ones, and within 25% four times in five, though small ones can be far off."}, "notes": ["The gradients are for atoms at rest. Vzz is the tensor's principal value of largest size. A coupling is the size of eQVzz/h, for the isotope's tabulated quadrupole moment Q (Stone, IAEA, INDC(NDS)-0833, 2021). A site's number counts its element's sites in the structure's order.", "The remaining notes are on the crystal's structure and ground state.", "r²SCAN+rVV10 puts Cu's and Ag's filled d levels too high, so such a compound's gap is typically 1 to 2 eV too narrow, and can close."], "caution": "Some of these results are doubtful; see the notes after them.", "values": {"sites": {"K": {"Vzz_1e21_V_per_m2": -1.17, "asymmetry": 0.79, "isotope": "39K", "quadrupole_coupling_size_MHz": 1.7, "highest_NQR_line_MHz": 0.937}, "Ag": {"Vzz_1e21_V_per_m2": 5.2, "asymmetry": 0.17}, "Cl1": {"Vzz_1e21_V_per_m2": 9.21, "asymmetry": 0.16, "Vzz_axis": "towards a neighbouring Ag", "isotope": "35Cl", "quadrupole_coupling_size_MHz": 18.2, "highest_NQR_line_MHz": 9.14}, "Cl2": {"Vzz_1e21_V_per_m2": -7.01, "asymmetry": 0.96, "Vzz_axis": "along c", "isotope": "35Cl", "quadrupole_coupling_size_MHz": 13.8, "highest_NQR_line_MHz": 7.91}}}, "structure": {"cell": {"a": 4.237, "b": 14.187, "c": 7.11}, "sites": [["K", "4c", 0, 0.393, 0.25], ["Ag", "4c", 0, 0.1349, 0.25], ["Cl", "4a", 0, 0, 0], ["Cl", "4c", 0, 0.7323, 0.25]], "relaxed_in": "r²SCAN+rVV10", "starting_structure": "a calculated one, made by putting other elements into a structure from the Materials Project or the Crystallography Open Database and relaxing it with the learned potential PET-OMat"}, "ground_state": {"method": "r²SCAN+rVV10", "program": "dft", "energy_above_hull_meV_per_atom": 34, "magnetic_order": "none"}, "notes_on_the_results": {"notes": ["By Löwdin's projections, Cl1's p orbital along the axis of Vzz holds 1.83 electrons, and the two across it 1.95 each on average; Cl2's p orbital along the axis of Vzz holds 1.96 electrons, and the two across it 1.86 each on average. These counts move charge from anions to cations, so they compare only between sites with like neighbours, and to about 0.03 electron. In our tests an imbalance of under 0.2 electron followed the gradient poorly.", "Where the asymmetry is near 1, Vzz's sign and axis say little.", "The remaining notes are on the crystal's structure and ground state.", "Another structure of this formula, one from Alexandria in space group P2_1/c, lies 18 meV per atom below the crystal."]}, "run_times": {"this_property": ["r²SCAN+rVV10 single point with electric field gradients (8 atoms, 192 k-points): 17 s on 4 vCPUs (Intel Xeon).", "r²SCAN+rVV10 single point (8 atoms, 192 k-points): 22 s on 4 vCPUs (Intel Xeon).", "Together these used 2.6 vCPU-minutes."]}}